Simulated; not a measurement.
{"formula": "Y2PdZn4Ga3", "space_group": "P-4m2", "property": "orbital make-up of the electronic states", "method": {"name": "r²SCAN, with Löwdin's projections of the states", "program": "our DFT code", "known_error": "In our tests on 61 crystals, our DFT code and VASP agreed within 0.05 eV on a centre and 1 point on a share nine times in ten, but another choice of orbitals often changes a share by 10 to 60% of itself, and typically moves a centre by 0.1 eV, or by 0.3 for an early metal's d and 0.7 for a metal's p."}, "notes": ["Our DFT code projects the states on free atoms' orbitals, made orthogonal by Löwdin's method, and our own script averages over energy, so counts and shares are approximate.", "A shell's centre is the mean energy of the middle 80% of its filled states, over all its element's atoms, and its marks are the means around their 10% and 90% points. Its count includes its share of the bonds, so a formally empty shell has one too.", "In our tests against measurement (in arXiv:1505.05245 and arXiv:2007.11150), r²SCAN put the d states of Zn and Cd 1.6 to 3.2 eV too high.", "Energies are from the Fermi level, and states are counted down to −12 eV, or −17 for Y 4d, Zn 3d, Ga 4s and Ga 4p. A shell may have gaps between its marks, so its centre is a mean and needn't be a level. Weight in a distant band can pull a mark far out, and the centre too.", "Densities of states are of both spins, and are converged to about 5%, except beside narrow peaks and in dips. Those at the Fermi level are averaged over about 0.1 eV, so beside a steep edge they take in its tail.", "The rest of the states lies in shells that aren't named, such as most elements' outer s, or in no orbital, as between the atoms. Most metals' empty p shells aren't projected on, so their neighbours' counts and shares take in part of that weight.", "The d shell of Y is wide enough to take in part of the neighbours' states, so its weight in the filled states and at the Fermi level can be too high."], "structure": {"cell": {"a": 4.111, "c": 10.603}, "sites": [["Y", "2g", 0, 0.5, 0.2505], ["Pd", "1a", 0, 0, 0], ["Zn", "1c", 0.5, 0.5, 0.5], ["Zn", "1d", 0, 0, 0.5], ["Zn", "2g", 0, 0.5, 0.863], ["Ga", "1b", 0.5, 0.5, 0], ["Ga", "2g", 0, 0.5, 0.6375]], "relaxed_in": "r²SCAN", "starting_structure": "a calculated one from the Alexandria database"}, "values": {"filled_shells": {"Y 4d": {"electrons_per_atom": 2.3, "centre_eV": -2.19, "lower_mark_eV": -6.8, "upper_mark_eV": -0.2}, "Pd 4d": {"electrons_per_atom": 9.4, "centre_eV": -3.04, "lower_mark_eV": -4.7, "upper_mark_eV": -1.7}, "Zn 3d": {"electrons_per_atom": 9.9, "centre_eV": -7.54, "lower_mark_eV": -8.0, "upper_mark_eV": -7.2}, "Ga 4s": {"electrons_per_atom": 1.4, "centre_eV": -6.83, "lower_mark_eV": -9.2, "upper_mark_eV": -2.3}, "Ga 4p": {"electrons_per_atom": 3.1, "centre_eV": -2.8, "lower_mark_eV": -6.7, "upper_mark_eV": -0.6}}, "states_at_the_fermi_level_per_eV_per_atom": 0.42, "mean_states_per_eV_per_atom_in_ranges_from_the_fermi_level": {"−1.5 to 0 eV": 0.46, "−0.3 to 0 eV": 0.47, "0 to 0.3 eV": 0.36, "0 to 1.5 eV": 0.3}, "shares_at_the_fermi_level_percent": {"Y 4d": 42, "Ga 4p": 32, "Pd 4d": 7, "Ga 4s": 2, "Zn 3d": 2, "the rest": 16}, "states_at_the_fermi_level_per_eV_per_atom_of_its_element": {"Y 4d": 0.87, "Pd 4d": 0.28, "Zn 3d": 0.016, "Ga 4s": 0.03, "Ga 4p": 0.44}}, "ground_state": {"method": "r²SCAN", "program": "our DFT code", "energy_above_hull_meV_per_atom": 53, "magnetic_order": "none"}, "notes_on_the_results": {"notes": ["Within 1.5 eV of the Fermi level the density of states, per eV and atom and averaged over about 0.1 eV, is highest (0.54) at −0.40 eV. Within 1.5 eV of the Fermi level it is lowest (0.24) at the upper end of that range."]}, "run_times": {"this_property": ["Our DFT code, r²SCAN single point with density of states (10 atoms, 324 k-points, 1,792-point k-mesh for the density of states): 41 s on 16 vCPUs (Intel Xeon)."]}}